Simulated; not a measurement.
{"formula": "La2Co2Si", "space_group": "C2/c", "property": "orbital make-up of the electronic states", "method": {"name": "r²SCAN, with Löwdin's projections of the states", "program": "our DFT code", "known_error": "In our tests on 61 crystals, our DFT code and VASP agreed within 0.05 eV on a centre and 1 point on a share nine times in ten, but another choice of orbitals often changes a share by 10 to 60% of itself, and typically moves a centre by 0.1 eV, or by 0.3 for an early metal's d and 0.7 for a metal's p."}, "notes": ["Our DFT code projects the states on free atoms' orbitals, made orthogonal by Löwdin's method, and our own script averages over energy, so counts and shares are approximate.", "A shell's centre is the mean energy of the middle 80% of its filled states, over all its element's atoms, and its marks are the means around their 10% and 90% points. Its count includes its share of the bonds, so a formally empty shell has one too.", "Energies are from the Fermi level, and states are counted down to −12 eV, or −17 for La 5d and Si 3p. A shell may have gaps between its marks, so its centre is a mean and needn't be a level. Weight in a distant band can pull a mark far out, and the centre too.", "Densities of states are of both spins, and are converged to about 5%, except beside narrow peaks and in dips. Those at the Fermi level are averaged over about 0.1 eV, so beside a steep edge they take in its tail.", "The rest of the states lies in shells that aren't named, such as most elements' outer s, or in no orbital, as between the atoms. Most metals' empty p shells aren't projected on, so their neighbours' counts and shares take in part of that weight.", "The d shell of La is wide enough to take in part of the neighbours' states, so its weight in the filled states and at the Fermi level can be too high.", "The f shell of La is empty in the free atom, so its count is mixed in from other states, and its weight in the filled states and at the Fermi level depends much on the projection.", "The remaining notes are on the crystal's structure and ground state.", "r²SCAN puts the magnetic metals Cr, Fe and Co too low in energy beside many of their compounds, so one that has been made can seem unstable, most of all where that element is among its competing phases."], "caution": "The crystal's structure or ground state is in some doubt; see the notes after the results.", "values": {"filled_shells": {"La 5d": {"electrons_per_atom": 2.4, "centre_eV": -2.17, "lower_mark_eV": -5.6, "upper_mark_eV": -0.6}, "La 4f": {"electrons_per_atom": 0.2, "centre_eV": -1.42, "lower_mark_eV": -3.2, "upper_mark_eV": -0.4}, "Co 3d": {"electrons_per_atom": 8.0, "centre_eV": -1.5, "lower_mark_eV": -2.8, "upper_mark_eV": -0.7}, "Si 3p": {"electrons_per_atom": 2.9, "centre_eV": -3.11, "lower_mark_eV": -4.6, "upper_mark_eV": -0.8}}, "states_at_the_fermi_level_per_eV_per_atom": 0.3, "mean_states_per_eV_per_atom_in_ranges_from_the_fermi_level": {"−1.5 to 0 eV": 1.49, "−0.3 to 0 eV": 0.63, "0 to 0.3 eV": 0.45, "0 to 1.5 eV": 0.89}, "shares_at_the_fermi_level_percent": {"Co 3d": 38, "La 5d": 32, "Si 3p": 12, "La 4f": 4, "the rest": 14}, "states_at_the_fermi_level_per_eV_per_atom_of_its_element": {"La 5d": 0.24, "La 4f": 0.034, "Co 3d": 0.28, "Si 3p": 0.18}}, "structure": {"cell": {"a": 9.579, "b": 5.852, "c": 7.411, "beta": 109.06}, "sites": [["La", "8f", 0.1536, 0.1365, 0.163], ["Co", "8f", 0.1137, 0.3633, 0.5159], ["Si", "4e", 0, 0.6031, 0.25]], "relaxed_in": "r²SCAN", "starting_structure": "a guess, made by putting other elements into a known structure and scaling its cell"}, "ground_state": {"method": "r²SCAN", "program": "our DFT code", "energy_above_hull_meV_per_atom": 136, "magnetic_order": "none"}, "notes_on_the_results": {"notes": ["Within 1.5 eV of the Fermi level the density of states, per eV and atom and averaged over about 0.1 eV, is highest (2.76) at −1.15 eV. It stays above half of that from −2.08 to −0.73 eV, which reaches beyond those 1.5 eV. Within 1.5 eV of the Fermi level it is lowest (0.28) at +0.05 eV.", "The remaining notes are on the crystal's structure and ground state.", "Another structure of this formula, one from Alexandria in space group R-3m, lies 43 meV per atom below the crystal."]}, "run_times": {"this_property": ["Our DFT code, r²SCAN single point with density of states (10 atoms, 245 k-points, 1,960-point k-mesh for the density of states): 76 s on 16 vCPUs (Intel Xeon)."]}}